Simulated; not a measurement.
{"formula": "MgCdS2", "space_group": "P-4m2", "property": "band gap", "method": {"name": "HSE06, without phonons or spin–orbit coupling, but for the values that name the coupling", "program": "dft", "known_error": "In our tests on 150 semiconductors to which it gave 1 to 4 eV, HSE06 missed the measured gap by 0.3 eV on average, and was up to about 1 eV too narrow in ionic ones."}, "structure": {"cell": {"a": 4.084, "c": 11.513}, "sites": [["Mg", "2g", 0, 0.5, 0.1194], ["Cd", "2g", 0, 0.5, 0.6309], ["S", "1a", 0, 0, 0], ["S", "1d", 0, 0, 0.5], ["S", "2f", 0.5, 0.5, 0.2376]], "relaxed_in": "r²SCAN", "starting_structure": "a calculated one from the Alexandria database"}, "values": {"band_gap_eV": 3.01, "gap_type": "direct", "valence_top_at": "Γ", "conduction_bottom_at": "Γ", "least_direct_gap_eV": 3.01, "band_gap_with_spin_orbit_eV": 2.99}, "ground_state": {"method": "r²SCAN", "program": "dft", "energy_above_hull_meV_per_atom": 19, "band_gap_eV": 2.48, "magnetic_order": "none"}, "notes_on_the_results": {"notes": ["The gap with spin–orbit coupling is HSE06's, less the 0.02 eV that the coupling takes from the gap in r²SCAN on this structure."]}, "run_times": {"this_property": ["HSE06 single point with band energies (8 atoms, 50 k-points, bands at 3 k-points): 17 s on 16 vCPUs (AMD EPYC).", "r²SCAN+SOC single point with band energies (8 atoms, 50 k-points, with a search for the band edges over many further k-points): 25 s on 16 vCPUs (AMD EPYC).", "Together these used 11 vCPU-minutes.", "Of these, the runs added for a study of the band edges with spin–orbit coupling (methods run: r²SCAN+SOC) used 6.7 vCPU-minutes.", "A calculation may also rest on runs that weren't added for it."]}}